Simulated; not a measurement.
{"formula": "FeGeAsO", "space_group": "Pmc2_1", "property": "relaxed structure and formation energy", "method": {"name": "r²SCAN", "program": "dft", "known_error": "On magnetic metals in our tests, it missed measured formation enthalpies by 0.08 eV per atom and volumes by 2% on average. Its competing phases and elements may have used any of our builds. Put on one zero, their energies agreed within 0.13 meV per atom in nine of ten, but about one magnetic run in fifty ended in another state."}, "notes": ["DFT took every step of the relaxation. No distortion of lower symmetry was looked for, except any that an order of spins or orbitals brings, so the crystal may be unstable against one.", "The hull is built from a list of measured and predicted phases of these elements, in the same method. Most of those were relaxed by a learned potential and then loosely by DFT, which in a few left the potential's cell as it was.", "In our tests the cohesive energies of 22 transition metals missed by 0.4 eV per atom on average, and a compound carries its elements' errors in proportion.", "Our list of phases has no other structure of this formula, so none was compared.", "r²SCAN can give a metal moments that are too large, or that the real one lacks, and can choose the wrong order."], "caution": "Some of these results are doubtful; see the notes after them.", "structure": {"cell": {"a": 3.542, "b": 5.68, "c": 7.104}, "sites": [["Fe", "2a", 0, 0.243, 0], ["Ge", "2b", 0.5, 0.2198, 0.4565], ["As", "2a", 0, 0.3756, 0.6688], ["O", "2b", 0.5, 0.1131, 0.0158]], "relaxed_in": "r²SCAN", "before_relaxation": {"source": "a calculated one from the Open Quantum Materials Database", "space_group": "Pmc2_1", "cell": {"a": 3.649, "b": 6.253, "c": 6.32}, "sites": [["Fe", "2a", 0, 0.2342, 0], ["Ge", "2b", 0.5, 0.1967, 0.437], ["As", "2a", 0, 0.3816, 0.6241], ["O", "2b", 0.5, 0.0824, 0.0504]]}}, "values": {"formation_energy_eV_per_atom": -0.421, "energy_above_hull_meV_per_atom": 336, "cohesive_energy_eV_per_atom": 3.99, "band_gap_eV": 0.0, "states_at_fermi_level_per_eV_per_atom": 0.04, "unenhanced_sommerfeld_coefficient_mJ_per_K2_per_mol_of_atoms": 0.1, "density_g_per_cm3": 5.1, "volume_Å3_per_atom": 17.86, "magnetic_order": "antiferromagnetic", "kind_of_order_is_decided_in_this_method": true, "net_moment_μB_per_formula_unit": 0.0, "dimensions_of_bonding": 3, "is_polar": true, "nearest_neighbours_Å": {"Fe–O": 1.92, "Ge–O": 1.94, "Fe–As": 2.47}, "neighbours": {"Fe": "2 O at 1.92 Å (134° apart) and 2 As at 2.47 and 2.48 Å [FeO₂As₂, with angles of 100, 101, 108 and 134°]", "Ge": "1 O at 1.94 Å and 2 As at 2.49 Å [GeOAs₂ trigonal pyramid]", "As": "2 Fe at 2.47 and 2.48 Å and 2 Ge at 2.49 Å", "O": "2 Fe at 1.92 Å and 1 Ge at 1.94 Å"}, "shortest_distances_of_other_pairs_Å": {"Fe–Ge": 3.18, "Fe–Fe": 3.54, "Ge–Ge": 3.54}, "lowest_mixture_of_other_formulas": [{"formula": "Fe3O4", "space_group": "Fd-3m", "share_of_atoms": 0.438, "formation_energy_eV_per_atom": -1.639, "structure_is_from": "the Materials Project"}, {"formula": "GeAs", "space_group": "C2/m", "share_of_atoms": 0.25, "formation_energy_eV_per_atom": -0.061, "structure_is_from": "the Materials Project"}, {"formula": "FeAs2", "space_group": "Pnnm", "share_of_atoms": 0.188, "formation_energy_eV_per_atom": -0.134, "structure_is_from": "the Materials Project"}, {"formula": "Ge", "share_of_atoms": 0.125}], "energy_above_that_mixture_meV_per_atom": 336, "lower_form_from_a_second_start": {"space_group": "Pmma", "cell": {"a": 7.154, "b": 3.638, "c": 5.093}, "sites": [["Fe", "2e", 0.25, 0, 0.374], ["Ge", "2f", 0.25, 0.5, 0.8623], ["As", "2a", 0, 0, 0], ["O", "2f", 0.25, 0.5, 0.4957]]}}, "notes_on_the_results": {"notes": ["The states at the Fermi level are averaged over about 0.1 eV. Its bands overlap so little that this average may be what gives it most of them, so they and the Sommerfeld coefficient are only rough.", "In a separate calculation of its elastic constants at 0 K, a strain lowered the structure's energy, so it came out mechanically unstable. These values are for it undistorted.", "Through its 2 As and 2 O, Fe shares corners with 4 Fe (Fe–O/As–Fe 134 to 137°) and 6 Ge. Through its 2 As and 1 O, Ge shares corners with 6 Fe and 2 Ge (Ge–As–Ge 91°).", "Started from a learned potential's guess instead, DFT relaxes the crystal into another form, with space group Pmma and 16.57 Å³ per atom, which is 34 meV per atom lower, and which the energy above the hull doesn't count. That form is antiferromagnetic, with moments of up to 3.05 μB within atomic spheres.", "Neighbours in that form: Fe has 2 O at 1.92 Å (142° apart) and 2 As at 2.61 Å [FeO₂As₂, with angles of 86, 104 and 142°]. Ge has 1 O at 1.87 Å and 4 As at 2.65 Å [GeOAs₄ square pyramid]. As has 2 Fe at 2.61 Å and 4 Ge at 2.65 Å. O has 1 Ge at 1.87 Å and 2 Fe at 1.92 Å. The shortest Fe–Ge distance is 3.08 Å, Fe–Fe 3.64 Å and Ge–Ge 3.64 Å.", "The other values and the later notes are of the crystal, and not of that form.", "The formation energy is relative to ferromagnetic bcc Fe, diamond Ge, black As (not its usual form) and O₂ molecules.", "Any gap is under 0.05 eV, as the valence and conduction bands touch or nearly do. They are at most 0.04 eV apart.", "Its bands, in r²SCAN, touch or overlap only slightly, and that functional can close a real gap."]}, "run_times": {"relaxation_and_ground_state": ["The learned potential PET-OMat, first guess at the structure, which DFT may not use (8 atoms): 13 s on 4 vCPUs (AMD EPYC).", "r²SCAN single point, 18 runs (8 atoms): from 13 s (320 k-points, light settings) to 33 s (360 k-points, spin-polarised, light settings) on 4 vCPUs (AMD EPYC), summing to 7.5 min.", "r²SCAN single point, 39 runs (spin-polarised): from 9 s (16 atoms, 192 k-points, light settings) to 31 s (32 atoms, 81 k-points, light settings) on 16 vCPUs (AMD EPYC), summing to 9.3 min.", "r²SCAN relaxation, 11 runs (spin-polarised): from 11 s (8 atoms, 108 k-points, 4 steps) to 50 s (16 atoms, 384 k-points, 6 steps) on 16 vCPUs (AMD EPYC), summing to 5.6 min.", "r²SCAN relaxation (8 atoms, 90 k-points, spin-polarised, 8 steps): 38 s on 4 vCPUs (AMD EPYC).", "r²SCAN single point with band energies, 2 runs (16 atoms, 300 k-points, spin-polarised): 35 s (bands at 15 k-points) and 49 s (bands at 170 k-points) on 16 vCPUs (AMD EPYC).", "Together these used 4.9 vCPU-hours."]}}